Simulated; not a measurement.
{"formula": "Ba4Nd2Cu2O9", "space_group": "P-4n2", "property": "magnetic ground state among collinear orders", "method": {"name": "r²SCAN+U (U = 3 eV on Cu)", "program": "our DFT code", "known_error": "It can choose the wrong order, or give one to a crystal that really has none, and on three antiferromagnets of divalent Cu in our tests, r²SCAN with a U made the strongest coupling 1.3 to 1.9 times the measured one. Its competing phases and elements may have used any of our builds. Put on one zero, their energies agreed within 0.13 meV per atom in nine of ten, but about one magnetic run in fifty ended in another state."}, "notes": ["The moments are spins alone, and a site's is that within a sphere whose radius is about 0.4 of its atom's shortest bond.", "A label such as O4 counts that element's sites, in the structure's order.", "Nd is calculated as trivalent, with its 4f electrons held in the core, so their moment and levels are left out. Its PAW file is pslibrary's, regenerated with an added f projector that was set by agreement with VASP.", "In our tests on ten oxides and oxychlorides of divalent Cu, the gap in r²SCAN with a U missed measured ones by 0.4 eV on average, and was from 1.0 too narrow to 0.4 too wide."], "caution": "Some of these results are doubtful; see the notes after them.", "values": {"magnetic_order_without_4f_moments": "antiferromagnetic", "kind_of_order_is_decided_in_this_method": true, "net_moment_without_4f_moments_μB_per_formula_unit": 0.0, "site_moments_without_4f_moments_μB": {"Cu": [0.58, -0.58], "O4": [0.08, -0.08]}, "list_of_orders": [{"order": "the ground state's order (spins opposed in all of the Cu–Cu pairs at 3.58 Å, all at 3.86 Å and half at 7.19 Å)", "energy_meV_per_magnetic_atom": -108}, {"order": "spins opposed in none of the Cu–Cu pairs at 3.58 Å, all at 3.86 Å and half at 7.19 Å", "energy_meV_per_magnetic_atom": -107}, {"order": "spins opposed in all of the Cu–Cu pairs at 3.58 Å, none at 3.86 Å and half at 7.19 Å", "energy_meV_per_magnetic_atom": -0.8}, {"order": "spins opposed in half of the Cu–Cu pairs at 3.58 Å, none at 3.86 Å and half at 7.19 Å", "energy_meV_per_magnetic_atom": -0.4}, {"order": "parallel spins", "energy_meV_per_magnetic_atom": 0}]}, "structure": {"cell": {"a": 11.981, "c": 3.87}, "sites": [["Ba", "8i", 0.1118, 0.1707, 0.7568], ["Nd", "4f", 0.3884, 0.1116, 0.25], ["Cu", "4f", 0.103, 0.397, 0.25], ["O", "2a", 0, 0, 0], ["O", "4f", 0.2526, 0.2474, 0.25], ["O", "4g", 0.4076, 0.9076, 0.25], ["O", "8i", 0.0243, 0.7115, 0.2506]], "relaxed_in": "r²SCAN+U (U = 3 eV on Cu)", "starting_structure": "a measured one from the Crystallography Open Database"}, "ground_state": {"method": "r²SCAN+U", "program": "our DFT code", "energy_above_hull_meV_per_atom": 0}, "notes_on_the_results": {"notes": ["By their coarse meshes of k-points, the list's energies can be several meV off.", "Spins are opposed in all of the Cu–Cu pairs at 3.49 Å and in all at 3.87 Å. The pairs that O bridges at over 140° are Cu–O–Cu at 3.87 Å (169°), all opposed.", "This is the lowest state found from ten collinear starts. The list's distances and energies, per Cu, are from rougher runs with fewer k-points, on the structure relaxed from parallel spins. With the two compared states relaxed and with the full k-points, this state lies 122 meV per Cu below parallel spins. The list leaves out further states, from +0.1 up.", "The electrons with a U may settle in several states, and this is the lowest that a search found in this cell."]}}